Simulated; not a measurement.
{"formula": "CuGaTeS", "space_group": "Cc", "property": "Bader charges", "method": {"name": "r²SCAN, with Bader's analysis of the density", "program": "our DFT code", "known_error": "In our tests on over 100 crystals, our DFT code's and VASP's mean charges of an element differed by 0.01 e in the median, and by about 0.3 e at most, in perchlorates, where our DFT code's match a calculation with all the electrons."}, "notes": ["A Bader charge is not an oxidation state: in a salt it's usually smaller, and in an alloy it also counts how the atoms share the space.", "Our own script averages the atoms' charges, and gives any maximum of the density on a bond between two like atoms of a non-metal or metalloid to those atoms.", "The values leave out spin–orbit coupling.", "The remaining notes are on the crystal's structure and ground state.", "r²SCAN puts Cu's and Ag's filled d levels too high, so such a compound's gap is typically 0.6 to 1.1 eV too narrow, and can close."], "values": {"mean_charges_e": {"Cu": 0.39, "Ga": 0.98, "Te": -0.47, "S": -0.9}, "mean_basin_volumes_Å3": {"Cu": 15.3, "Ga": 15.3, "Te": 34.9, "S": 25.0}}, "structure": {"cell": {"a": 8.021, "b": 8.025, "c": 6.854, "beta": 124.91}, "sites": [["Cu", "4a", 0, 0.1517, 0], ["Ga", "4a", 0.0433, 0.3916, 0.4996], ["Te", "4a", 0.1456, 0.1189, 0.7502], ["S", "4a", 0.1524, 0.3752, 0.2495]], "relaxed_in": "r²SCAN", "starting_structure": "a calculated one from the Open Quantum Materials Database"}, "ground_state": {"method": "r²SCAN", "program": "our DFT code", "energy_above_hull_meV_per_atom": 40, "magnetic_order": "none"}, "run_times": {"this_property": ["Our DFT code, r²SCAN single point with Bader charges (8 atoms, 200 k-points): 24 s on 4 vCPUs (AMD EPYC)."]}}